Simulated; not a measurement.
{"formula": "C14H11CdClN4S", "space_group": "P-1", "property": "electric field gradients and quadrupole couplings", "method": {"name": "r²SCAN+rVV10", "program": "dft", "known_error": "In our tests on 74 crystals, 83 quadrupole couplings of various elements lay typically 10% from the measured ones, and within 25% four times in five, though small ones can be far off."}, "notes": ["The gradients are for atoms at rest. Vzz is the tensor's principal value of largest size. A coupling is the size of eQVzz/h, for the isotope's tabulated quadrupole moment Q (Stone, IAEA, INDC(NDS)-0833, 2021). A site's number counts its element's sites in the structure's order.", "Our tests had no ²H, and no ¹⁴N in a molecule. Where water or a CH₃, NH₃ or NH₄ group turns, a measured coupling is an average, and can be far smaller.", "The remaining notes are on the crystal's structure and ground state.", "The gap in r²SCAN+rVV10 is typically 20 to 30% too narrow, by our tests."], "caution": "Some of these results are doubtful; see the notes after them.", "structure": {"cell": {"a": 8.266, "b": 9.539, "c": 10.586, "alpha": 69.95, "beta": 66.72, "gamma": 87.59}, "sites": [["Cd", "2i", 0.2241, 0.117, 0.3883], ["C", "2i", 0.117, 0.0307, 0.1036], ["C", "2i", 0.1258, 0.3368, 0.8321], ["C", "2i", 0.1366, 0.4791, 0.7362], ["C", "2i", 0.1669, 0.1907, 0.0705], ["C", "2i", 0.1678, 0.3161, 0.9531], ["C", "2i", 0.1922, 0.6029, 0.7597], ["C", "2i", 0.2329, 0.5834, 0.8766], ["C", "2i", 0.2485, 0.3876, 0.1022], ["C", "2i", 0.3033, 0.4683, 0.175], ["C", "2i", 0.3477, 0.6237, 0.1239], ["C", "2i", 0.3537, 0.4402, 0.3828], ["C", "2i", 0.3746, 0.0306, 0.6585], ["C", "2i", 0.3943, 0.6855, 0.2071], ["C", "2i", 0.3967, 0.593, 0.34], ["N", "2i", 0.215, 0.2374, 0.1579], ["N", "2i", 0.2206, 0.4411, 0.975], ["N", "2i", 0.3088, 0.3794, 0.3037], ["N", "2i", 0.3179, 0.0889, 0.57], ["H", "2i", 0.0221, 1.0027, 0.8198], ["H", "2i", 0.0847, 0.239, 0.8177], ["H", "2i", 0.1023, 0.4986, 0.6433], ["H", "2i", 0.1386, 0.0098, 0.0036], ["H", "2i", 0.1947, 0.9592, 0.1574], ["H", "2i", 0.202, 0.716, 0.6842], ["H", "2i", 0.276, 0.6772, 0.8942], ["H", "2i", 0.3475, 0.6976, 0.0208], ["H", "2i", 0.3538, 0.3611, 0.4848], ["H", "2i", 0.4283, 0.8055, 0.1692], ["H", "2i", 0.429, 0.6386, 0.4088], ["S", "2i", 0.4506, 0.9517, 0.784], ["Cl", "2i", 0.1019, 0.8412, 0.464]], "relaxed_in": "r²SCAN+rVV10", "starting_structure": "a measured one from the Crystallography Open Database"}, "values": {"sites": {"Cd": {"Vzz_1e21_V_per_m2": 6.09, "asymmetry": 0.61}, "C1": {"Vzz_1e21_V_per_m2": 1.01, "asymmetry": 0.35}, "C2": {"Vzz_1e21_V_per_m2": 2.72, "asymmetry": 0.39}, "C3": {"Vzz_1e21_V_per_m2": 2.96, "asymmetry": 0.13}, "C4": {"Vzz_1e21_V_per_m2": -1.64, "asymmetry": 0.56}, "C5": {"Vzz_1e21_V_per_m2": -2.67, "asymmetry": 0.62}, "C6": {"Vzz_1e21_V_per_m2": 2.93, "asymmetry": 0.18}, "C7": {"Vzz_1e21_V_per_m2": -3.21, "asymmetry": 0.11}, "C8": {"Vzz_1e21_V_per_m2": 2.09, "asymmetry": 0.1}, "C9": {"Vzz_1e21_V_per_m2": 2.04, "asymmetry": 0.86}, "C10": {"Vzz_1e21_V_per_m2": 2.5, "asymmetry": 0.29}, "C11": {"Vzz_1e21_V_per_m2": 3.18, "asymmetry": 0.75}, "C12": {"Vzz_1e21_V_per_m2": -3.24, "asymmetry": 0.04}, "C13": {"Vzz_1e21_V_per_m2": 4.0, "asymmetry": 0.02}, "C14": {"Vzz_1e21_V_per_m2": 2.81, "asymmetry": 0.11}, "N1": {"Vzz_1e21_V_per_m2": -6.41, "asymmetry": 0.13, "isotope": "14N", "quadrupole_coupling_size_MHz": 3.17, "highest_NQR_line_MHz": 2.48}, "N2": {"Vzz_1e21_V_per_m2": -3.82, "asymmetry": 0.2, "isotope": "14N", "quadrupole_coupling_size_MHz": 1.89, "highest_NQR_line_MHz": 1.51}, "N3": {"Vzz_1e21_V_per_m2": -7.44, "asymmetry": 0.02, "isotope": "14N", "quadrupole_coupling_size_MHz": 3.68, "highest_NQR_line_MHz": 2.77}, "N4": {"Vzz_1e21_V_per_m2": -3.48, "asymmetry": 0.15, "isotope": "14N", "quadrupole_coupling_size_MHz": 1.72, "highest_NQR_line_MHz": 1.36}, "H1": {"Vzz_1e21_V_per_m2": 2.73, "asymmetry": 0.04, "isotope": "2H", "quadrupole_coupling_size_MHz": 0.189, "highest_NQR_line_MHz": 0.143}, "H2": {"Vzz_1e21_V_per_m2": 2.88, "asymmetry": 0.06, "isotope": "2H", "quadrupole_coupling_size_MHz": 0.199, "highest_NQR_line_MHz": 0.153}, "H3": {"Vzz_1e21_V_per_m2": 2.86, "asymmetry": 0.05, "isotope": "2H", "quadrupole_coupling_size_MHz": 0.198, "highest_NQR_line_MHz": 0.151}, "H4": {"Vzz_1e21_V_per_m2": 2.81, "asymmetry": 0.04, "isotope": "2H", "quadrupole_coupling_size_MHz": 0.195, "highest_NQR_line_MHz": 0.148}, "H5": {"Vzz_1e21_V_per_m2": 2.79, "asymmetry": 0.05, "isotope": "2H", "quadrupole_coupling_size_MHz": 0.193, "highest_NQR_line_MHz": 0.147}, "H6": {"Vzz_1e21_V_per_m2": 2.8, "asymmetry": 0.06, "isotope": "2H", "quadrupole_coupling_size_MHz": 0.193, "highest_NQR_line_MHz": 0.148}, "H7": {"Vzz_1e21_V_per_m2": 2.93, "asymmetry": 0.12, "isotope": "2H", "quadrupole_coupling_size_MHz": 0.202, "highest_NQR_line_MHz": 0.158}, "H8": {"Vzz_1e21_V_per_m2": 2.96, "asymmetry": 0.09, "isotope": "2H", "quadrupole_coupling_size_MHz": 0.205, "highest_NQR_line_MHz": 0.158}, "H9": {"Vzz_1e21_V_per_m2": 2.76, "asymmetry": 0.06, "isotope": "2H", "quadrupole_coupling_size_MHz": 0.191, "highest_NQR_line_MHz": 0.146}, "H10": {"Vzz_1e21_V_per_m2": 2.81, "asymmetry": 0.04, "isotope": "2H", "quadrupole_coupling_size_MHz": 0.194, "highest_NQR_line_MHz": 0.148}, "H11": {"Vzz_1e21_V_per_m2": 2.91, "asymmetry": 0.06, "isotope": "2H", "quadrupole_coupling_size_MHz": 0.201, "highest_NQR_line_MHz": 0.154}, "S": {"Vzz_1e21_V_per_m2": 21.3, "asymmetry": 0.19, "isotope": "33S", "quadrupole_coupling_size_MHz": 35.8, "highest_NQR_line_MHz": 18.0}, "Cl": {"Vzz_1e21_V_per_m2": -7.03, "asymmetry": 0.52, "Vzz_axis": "at 90° to its shortest bond (to Cd)", "isotope": "35Cl", "quadrupole_coupling_size_MHz": 13.9, "highest_NQR_line_MHz": 7.24}}}, "ground_state": {"method": "r²SCAN+rVV10", "program": "dft", "energy_above_hull_meV_per_atom": 223, "magnetic_order": "none"}, "notes_on_the_results": {"notes": ["By Löwdin's projections, Cl's p orbital along the axis of Vzz holds 1.96 electrons, and the two across it 1.87 each on average. These counts move charge from anions to cations, so they compare only between sites with like neighbours, and to about 0.03 electron. In our tests an imbalance of under 0.2 electron followed the gradient poorly.", "Where the asymmetry is near 1, Vzz's sign and axis say little."]}, "run_times": {"this_property": ["r²SCAN+rVV10 single point with electric field gradients (64 atoms, 64 k-points): 33 s on 16 vCPUs (AMD EPYC).", "r²SCAN+rVV10 single point (64 atoms, 64 k-points): 53 s on 16 vCPUs (AMD EPYC).", "Together these used 23 vCPU-minutes."]}}